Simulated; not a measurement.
{"formula": "Cu5O(PO4)3", "space_group": "P2_1/m", "property": "band gap", "method": {"name": "HSE06, without phonons or spin–orbit coupling", "program": "dft", "known_error": "In our tests HSE06 and r²SCAN disagreed on which magnets are half-metals, as on Co₂MnSi and Co₂FeSi, and we have no test of one spin's gap against measurement."}, "notes": ["HSE06 exaggerates a metal's splitting of the spins, and can make a half-metal of one that really has no such gap, or no moments.", "The calculation keeps the crystal's symmetry, so it could miss a gap that needs orbitals or charges to order, or atoms to pair.", "The remaining notes are on the crystal's structure and ground state.", "Without a U, r²SCAN can turn an insulating oxide or halide with moments into a metal.", "r²SCAN can give a metal moments that are too large, or that the real one lacks, and can choose the wrong order."], "caution": "The crystal's structure or ground state is in some doubt; see the notes after the results.", "structure": {"cell": {"a": 8.064, "b": 6.129, "c": 9.862, "beta": 91.13}, "sites": [["Cu", "2e", 0.068, 0.25, 0.1137], ["Cu", "2e", 0.2743, 0.25, 0.5412], ["Cu", "2e", 0.3515, 0.25, 0.9228], ["Cu", "4f", 0.3573, 0.5019, 0.2189], ["P", "2e", 0.6377, 0.25, 0.5071], ["P", "2e", 0.6554, 0.25, 0.1127], ["P", "2e", 0.9943, 0.25, 0.7759], ["O", "2e", 0.0816, 0.25, 0.6433], ["O", "2e", 0.1147, 0.25, 0.9006], ["O", "2e", 0.3029, 0.25, 0.1192], ["O", "2e", 0.4644, 0.25, 0.4351], ["O", "2e", 0.5998, 0.25, 0.6651], ["O", "2e", 0.5861, 0.25, 0.9643], ["O", "2e", 0.8401, 0.25, 0.1087], ["O", "4f", 0.1187, 0.5444, 0.2115], ["O", "4f", 0.2581, 0.5528, 0.5281], ["O", "4f", 0.4073, 0.5416, 0.8136]], "relaxed_in": "r²SCAN", "starting_structure": "a calculated one from the Materials Project"}, "values": {"band_gap_eV": 0.0, "gap_of_one_spin_eV": 3.37, "sizes_of_the_largest_moments_within_atomic_spheres_μB": {"Cu": 0.78}}, "ground_state": {"method": "r²SCAN", "program": "dft", "energy_above_hull_meV_per_atom": 43, "band_gap_eV": 0.0, "magnetic_order": "ferrimagnetic", "kind_of_order_is_decided_in_this_method": false}, "notes_on_the_results": {"notes": ["It is a half-metal in HSE06: the spin of the positive moments has a gap of 3.37 eV, with the Fermi level about 0.7 eV above the gap's lower edge.", "In r²SCAN it is a half-metal too.", "The remaining notes are on the crystal's structure and ground state.", "The magnetic order is undecided, since the lowest states are too close to rank with confidence.", "The ground state's Fermi level lies about 0.3 eV below a gap of about 0.5 eV, with 2 holes between them for every 42 atoms."]}, "run_times": {"this_property": ["HSE06 single point with band energies, 2 runs (42 atoms, 48 k-points, bands at 8 k-points, spin-polarised): 2.7 to 3.3 min each on 32 vCPUs (AMD EPYC).", "PBEsol+U single point, 2 runs (42 atoms, 8 k-points, spin-polarised): 24 to 27 s each on 4 vCPUs (AMD EPYC).", "PBEsol+U search for the lowest filling of the orbitals (42 atoms, 8 k-points, spin-polarised, light settings): 4.2 min on 4 vCPUs (AMD EPYC).", "Together these used 3.5 vCPU-hours."]}}